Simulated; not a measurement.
{"case": "Sc in place of Al or Ga at the interface of Al₀.₅Ga₀.₅As on GaAs(001)", "method": "The results below are calculated by density functional theory, and not measured. Each follows the name of its functional. The learned potential PET-MAD relaxed 94 starting structures. From its lowest and displacements of the best, r²SCAN in our DFT code (PAW, 500 eV, Gaussian smearing of 0.1 eV) relaxed 20 to 0.02 eV/Å on a shifted 3×3 k-mesh, and gave the listed sites' values on 7×7. The cell keeps the clean superlattice's size. HSE06, also in our DFT code, ran on the whole cell at r²SCAN's structures. Its value is its difference from r²SCAN on 2×2, added to r²SCAN's. Taking that on 2×2 with another shift instead moves the energies and shifts that are given by up to 0.01 eV. Band edges are the bulk crystal's in the same functional, placed in the cell by the potential at its atoms. For the lower density, only each region's lowest site, and any undistorted rival of a distorted one, were relaxed again by r²SCAN in a wider cell, with spin where they had it and values on 4×4. The meshes leave a change of under about 0.03 eV between the densities unresolved. A site has spin only where a moment is given. Nothing has spin–orbit coupling.", "check_against_measurements": "Eight partition energies, of B, P and As between Si or Ge and SiGe and of Be and Zn at junctions on GaAs and InP, were compared with values worked out from measured concentrations, after scaling to the measured alloy where that differed. r²SCAN had the preferred side right in all eight and missed them by 0.05 eV (root mean square), and HSE06 by 0.07 eV, against 0.12 eV for guessing no preference. Arsenic was tested only against Ge, and the values on Si are means over two ordered alloys, of which that with 25% Ge gave P no preference. No measurement tested the segregation energies to the interface itself, the shifts, the offsets, any interstitial, any other dopant or host, or any other sort of junction.", "numerical_checks": "In 13 cases at such junctions, r²SCAN single points in VASP came within 0.02 eV of our DFT code's for one segregation energy each and any shift, and a finer k-mesh moved those by up to 0.02 eV. A longer search found no lower site for that energy. In eight more, with Li, Na, Cu, Br, Tl, Pb, Sc and Cd, r²SCAN in VASP came within 0.03 eV.", "limits": "This is one ordered interface at 0 K, with one dopant atom in each cell. It has no steps, dislocations, vacancies, clusters or second phases, which can dominate a real sample, and nothing tests whether so much of the dopant would dissolve.", "interface": "Calculated figures here are r²SCAN's, unless another method is named. The cell is a coherent (001) superlattice of 28 Å of GaAs and 28 Å of Al₀.₅Ga₀.₅As, in the zinc-blende structure, at r²SCAN's lattice constant of GaAs (a = 5.667 Å). The Al₀.₅Ga₀.₅As is compressed by 0.1% in the plane. The Al₀.₅Ga₀.₅As is an ordered stand-in for the random alloy, in which every As has two Al and two Ga neighbours. Its cations have the CuAu order, along an axis in the interface's plane. The two crystals share a plane of As at each interface, which is counted with the crystal below it. The atoms and the period were relaxed in r²SCAN from the ideal lattice's sites. No intermixed or stepped interface was tried, and there are no dislocations.", "definitions": "The segregation energy is that of the cell with Sc on the lowest site found at the interface, less that with it on the lowest found in one side's interior, both in place of Al or Ga. It is negative where the dopant prefers the interface, which reaches from about 4.5 Å under the boundary to 3.6 Å over it. The boundary is the height at which GaAs, below, meets Al₀.₅Ga₀.₅As. The energies in sites count from that lowest site at the interface. Every cell is neutral and has one dopant, so in an interior too the dopants form a sheet. Its carriers can pass to the other side, 1 to 2 nm away, so that reference isn't a bulk crystal's at a set Fermi level. The shift is the rise that the dopant gives to the bands of Al₀.₅Ga₀.₅As against those of GaAs, from the electrostatic potential at each side's deep atoms, followed along its slope to the boundary. Only one of the cell's two interfaces is doped. An offset is the edge of Al₀.₅Ga₀.₅As less that of GaAs. Sites that replace different atoms are compared at the chemical potentials that the crystals GaAs and AlGaAs₂ set. It wasn't tried in place of As or as an interstitial, where it may lie lower.", "dopant_density_in_1e14_per_cm2": 1.56, "segregation_energy_eV": {"from the interior of GaAs": {"r2SCAN": -0.1, "HSE06": -0.09}, "from the interior of Al₀.₅Ga₀.₅As": {"r2SCAN": 0.04, "HSE06": 0.03}}, "band_offset_shift_eV": {"r2SCAN": 0.02, "HSE06": 0.02}, "lowest_site_at_the_interface": {"relaxed_in": "r2SCAN", "place": "the first atomic layer of Al₀.₅Ga₀.₅As", "sort": "in place of Ga", "height_over_the_boundary_A": 1.4, "neighbours": "4 As at 2.59 Å", "replaces_atom": 83}, "partition_energy_eV": {"inside Al₀.₅Ga₀.₅As less inside GaAs": {"r2SCAN": -0.13, "HSE06": -0.12}}, "band_offsets_eV": {"r2SCAN": {"clean": {"valence": -0.25, "conduction": 0.26}, "doped": {"valence": -0.23, "conduction": 0.28}}, "HSE06": {"clean": {"valence": -0.25, "conduction": 0.24}, "doped": {"valence": -0.23, "conduction": 0.26}}}, "at_a_lower_density_in_r2SCAN": {"dopant_density_in_1e14_per_cm2": 0.78, "segregation_energy_eV": {"from the interior of GaAs": -0.1, "from the interior of Al₀.₅Ga₀.₅As": 0.04}, "band_offset_shift_eV": 0.01, "neighbours_at_the_interface": "4 As at 2.59 to 2.60 Å"}, "sites": [{"relaxed_in": "r2SCAN", "place": "the interior of GaAs", "sort": "in place of Ga", "height_over_the_boundary_A": -15.6, "neighbours": "4 As at 2.58 Å", "replaces_atom": 33, "counts_as_the_interface": false, "energy_eV": {"r2SCAN": 0.1, "HSE06": 0.09}}, {"relaxed_in": "r2SCAN", "place": "the eighth atomic layer of GaAs", "sort": "in place of Ga", "height_over_the_boundary_A": -9.9, "neighbours": "4 As at 2.58 Å", "replaces_atom": 49, "counts_as_the_interface": false, "energy_eV": {"r2SCAN": 0.1}}, {"relaxed_in": "r2SCAN", "place": "the fourth atomic layer of GaAs", "sort": "in place of Ga", "height_over_the_boundary_A": -4.3, "neighbours": "4 As at 2.58 Å", "replaces_atom": 67, "counts_as_the_interface": true, "energy_eV": {"r2SCAN": 0.1}, "band_offset_shift_eV": {"r2SCAN": 0.0}}, {"relaxed_in": "r2SCAN", "place": "the second atomic layer of GaAs", "sort": "in place of Ga", "height_over_the_boundary_A": -1.4, "neighbours": "4 As at 2.58 Å", "replaces_atom": 75, "counts_as_the_interface": true, "energy_eV": {"r2SCAN": 0.06, "HSE06": 0.05}, "band_offset_shift_eV": {"r2SCAN": 0.02, "HSE06": 0.02}}, {"relaxed_in": "r2SCAN", "place": "the first atomic layer of Al₀.₅Ga₀.₅As", "sort": "in place of Al", "height_over_the_boundary_A": 1.4, "neighbours": "4 As at 2.58 to 2.59 Å", "replaces_atom": 81, "counts_as_the_interface": true, "energy_eV": {"r2SCAN": 0.07}, "band_offset_shift_eV": {"r2SCAN": 0.02}}, {"relaxed_in": "r2SCAN", "place": "the first atomic layer of Al₀.₅Ga₀.₅As", "sort": "in place of Ga", "height_over_the_boundary_A": 1.4, "neighbours": "4 As at 2.59 Å", "replaces_atom": 83, "counts_as_the_interface": true, "energy_eV": {"r2SCAN": 0.0, "HSE06": 0.0}, "band_offset_shift_eV": {"r2SCAN": 0.02, "HSE06": 0.02}}, {"relaxed_in": "r2SCAN", "place": "the interior of Al₀.₅Ga₀.₅As", "sort": "in place of Ga", "height_over_the_boundary_A": 12.8, "neighbours": "4 As at 2.59 Å", "replaces_atom": 115, "counts_as_the_interface": false, "energy_eV": {"r2SCAN": -0.04, "HSE06": -0.03}}, {"relaxed_in": "r2SCAN", "place": "the interior of Al₀.₅Ga₀.₅As", "sort": "in place of Al", "height_over_the_boundary_A": 12.8, "neighbours": "4 As at 2.58 to 2.59 Å", "replaces_atom": 113, "counts_as_the_interface": false, "energy_eV": {"r2SCAN": 0.05}}], "change_in_an_electrons_potential_energy": {"about": "In r²SCAN, with the dopant on that lowest site: the median over the other atoms in slices of 4 Å, against the deep atoms of GaAs.", "height_over_the_boundary_A": [-26, -22, -18, -14, -10, -6, -1, 2, 6, 10, 14, 18, 22, 26, 28], "eV": [0.0, 0.0, 0.0, 0.0, 0.0, 0.0, -0.01, -0.02, 0.0, 0.01, 0.01, 0.01, 0.01, 0.01, 0.0]}, "structures": {"about": "Cartesian positions in Å, both relaxed in r²SCAN. The doped one has the lowest site at the interface, and began from PET-MAD's relaxed structure. Atoms count from 1.", "cell": [[8.0147, 0.0, 0.0], [0.0, 8.0147, 0.0], [0.0, 0.0, 56.7324]], "boundary_z": 27.62, "clean": ["Ga 0.001 0.000 0.704", "Ga 4.008 4.008 0.704", "Ga 4.007 0.001 0.701", "Ga 0.001 4.008 0.701", "As 2.005 0.001 2.119", "As 6.013 4.009 2.119", "As 6.011 -0.002 2.119", "As 2.004 4.005 2.119", "Ga 2.004 2.003 3.536", "Ga 6.013 6.011 3.536", "Ga 2.005 6.011 3.534", "Ga 6.011 2.003 3.533", "As 4.008 2.004 4.951", "As 0.002 6.010 4.951", "As 4.009 6.010 4.951", "As 0.000 2.002 4.951", "Ga 0.001 -0.001 6.368", "Ga 4.008 4.007 6.368", "Ga 4.008 0.000 6.367", "Ga 0.001 4.006 6.367", "As 2.005 0.000 7.784", "As 6.012 4.008 7.785", "As 6.012 0.000 7.784", "As 2.005 4.006 7.784", "Ga 2.004 2.003 9.201", "Ga 6.012 6.011 9.202", "Ga 2.005 6.011 9.200", "Ga 6.010 2.004 9.200", "As 4.008 2.005 10.618", "As 0.001 6.011 10.617", "As 4.008 6.012 10.618", "As -0.001 2.004 10.617", "Ga -0.001 0.000 12.034", "Ga 4.007 4.008 12.035", "Ga 4.006 0.001 12.034", "Ga 0.000 4.008 12.034", "As 2.003 0.002 13.451", "As 6.010 4.010 13.451", "As 6.010 0.003 13.450", "As 2.003 4.009 13.451", "Ga 2.001 2.006 14.867", "Ga 6.009 6.014 14.867", "Ga 2.002 6.013 14.868", "Ga 6.008 2.006 14.867", "As 4.005 2.007 16.284", "As -0.002 6.013 16.284", "As 4.006 6.014 16.284", "As -0.003 2.006 16.284", "Ga -0.002 0.002 17.700", "Ga 4.005 4.010 17.701", "Ga 4.004 0.003 17.701", "Ga -0.003 4.010 17.700", "As 2.000 0.003 19.118", "As 6.008 4.011 19.118", "As 6.008 0.004 19.117", "As 2.000 4.010 19.117", "Ga 2.001 2.007 20.535", "Ga 6.008 6.015 20.534", "Ga 2.001 6.014 20.534", "Ga 6.008 2.007 20.534", "As 4.004 2.006 21.951", "As -0.003 6.013 21.950", "As 4.004 6.014 21.951", "As -0.003 2.007 21.951", "Ga -0.002 0.002 23.366", "Ga 4.005 4.010 23.366", "Ga 4.005 0.002 23.368", "Ga -0.003 4.010 23.368", "As 2.000 0.000 24.783", "As 6.007 4.008 24.783", "As 6.011 0.001 24.783", "As 2.003 4.008 24.783", "Ga 2.004 2.004 26.198", "Ga 6.011 6.012 26.198", "Ga 2.004 6.011 26.201", "Ga 6.012 2.004 26.201", "As 4.006 2.003 27.619", "As -0.002 6.011 27.619", "As 4.009 6.009 27.619", "As 0.003 2.003 27.619", "Al 0.002 -0.001 29.036", "Al 4.009 4.006 29.037", "Ga 4.009 -0.001 29.037", "Ga 0.001 4.007 29.036", "As 2.002 -0.002 30.456", "As 6.010 4.006 30.456", "As 6.015 -0.003 30.457", "As 2.007 4.004 30.457", "Al 2.006 2.000 31.876", "Al 6.012 6.009 31.876", "Ga 2.005 6.008 31.878", "Ga 6.013 2.002 31.878", "As 4.007 2.003 33.297", "As -0.002 6.010 33.297", "As 4.012 6.006 33.297", "As 0.006 1.998 33.297", "Al 0.002 -0.003 34.717", "Al 4.009 4.004 34.717", "Ga 4.010 -0.003 34.718", "Ga 0.001 4.005 34.717", "As 2.003 -0.001 36.137", "As 6.010 4.007 36.137", "As 6.016 -0.005 36.137", "As 2.008 4.002 36.137", "Al 2.005 2.001 37.557", "Al 6.012 6.008 37.557", "Ga 2.005 6.008 37.557", "Ga 6.012 2.001 37.558", "As 4.006 2.004 38.977", "As -0.002 6.011 38.977", "As 4.011 6.006 38.978", "As 0.004 1.999 38.977", "Al 0.000 -0.002 40.397", "Al 4.007 4.005 40.398", "Ga 4.007 -0.002 40.398", "Ga 0.000 4.005 40.397", "As 2.001 0.001 41.818", "As 6.008 4.009 41.818", "As 6.013 -0.004 41.818", "As 2.006 4.003 41.817", "Al 2.002 2.002 43.238", "Al 6.010 6.010 43.238", "Ga 2.002 6.010 43.238", "Ga 6.010 2.003 43.238", "As 4.003 2.006 44.658", "As -0.004 6.013 44.658", "As 4.008 6.008 44.658", "As 0.001 2.001 44.658", "Al -0.003 0.000 46.078", "Al 4.004 4.007 46.078", "Ga 4.004 0.000 46.078", "Ga -0.003 4.007 46.078", "As 1.998 0.004 47.498", "As 6.005 4.011 47.498", "As 6.011 -0.001 47.498", "As 2.003 4.006 47.498", "Al 2.001 2.005 48.918", "Al 6.008 6.012 48.918", "Ga 2.001 6.012 48.918", "Ga 6.008 2.005 48.918", "As 4.002 2.008 50.338", "As -0.005 6.015 50.338", "As 4.007 6.010 50.338", "As 0.000 2.002 50.338", "Al -0.002 0.001 51.759", "Al 4.005 4.009 51.759", "Ga 4.006 0.002 51.757", "Ga -0.002 4.008 51.757", "As 2.001 0.003 53.178", "As 6.008 4.012 53.178", "As 6.010 0.000 53.179", "As 2.003 4.006 53.179", "Al 2.003 2.005 54.598", "Al 6.010 6.013 54.598", "Ga 2.003 6.012 54.599", "Ga 6.010 2.006 54.599", "As 4.005 2.007 56.016", "As -0.002 6.013 56.016", "As 4.008 6.010 56.016", "As 0.000 2.003 56.016"], "doped": ["Ga 0.011 -0.019 0.687", "Ga 4.018 3.988 0.687", "Ga 4.018 -0.019 0.684", "Ga 0.011 3.988 0.684", "As 2.015 -0.018 2.099", "As 6.022 3.989 2.099", "As 6.021 -0.021 2.099", "As 2.014 3.986 2.099", "Ga 2.015 1.984 3.514", "Ga 6.022 5.991 3.514", "Ga 2.015 5.991 3.511", "Ga 6.022 1.984 3.511", "As 4.019 1.983 4.926", "As 0.012 5.990 4.926", "As 4.018 5.990 4.926", "As 0.011 1.983 4.926", "Ga 0.012 -0.021 6.340", "Ga 4.019 3.986 6.340", "Ga 4.019 -0.021 6.340", "Ga 0.012 3.986 6.340", "As 2.016 -0.021 7.754", "As 6.023 3.986 7.754", "As 6.022 -0.022 7.754", "As 2.015 3.986 7.754", "Ga 2.016 1.982 9.168", "Ga 6.023 5.990 9.168", "Ga 2.016 5.990 9.168", "Ga 6.023 1.982 9.168", "As 4.019 1.981 10.582", "As 0.012 5.989 10.581", "As 4.019 5.989 10.582", "As 0.012 1.981 10.581", "Ga 0.012 -0.022 11.996", "Ga 4.020 3.985 11.996", "Ga 4.020 -0.022 11.997", "Ga 0.012 3.985 11.994", "As 2.015 -0.023 13.410", "As 6.024 3.985 13.408", "As 6.024 -0.023 13.410", "As 2.015 3.985 13.408", "Ga 2.015 1.982 14.823", "Ga 6.025 5.987 14.823", "Ga 2.015 5.987 14.823", "Ga 6.025 1.982 14.823", "As 4.020 1.983 16.234", "As 0.013 5.987 16.240", "As 4.020 5.986 16.234", "As 0.013 1.982 16.240", "Ga 0.013 -0.023 17.652", "Ga 4.020 3.984 17.651", "Ga 4.020 -0.023 17.643", "Ga 0.013 3.985 17.656", "As 2.021 -0.023 19.060", "As 6.021 3.985 19.069", "As 6.019 -0.023 19.060", "As 2.019 3.985 19.069", "Ga 2.023 1.977 20.478", "Ga 6.018 5.993 20.478", "Ga 2.022 5.993 20.479", "Ga 6.017 1.977 20.478", "As 4.020 1.978 21.904", "As 0.012 6.001 21.880", "As 4.020 5.993 21.904", "As 0.013 1.969 21.880", "Ga 0.012 -0.022 23.315", "Ga 4.020 3.985 23.316", "Ga 4.019 -0.022 23.329", "Ga 0.012 3.985 23.262", "As 2.008 -0.022 24.741", "As 6.051 3.986 24.695", "As 6.031 -0.021 24.741", "As 1.988 3.987 24.695", "Ga 1.989 2.007 26.132", "Ga 6.049 5.966 26.133", "Ga 1.990 5.966 26.135", "Ga 6.050 2.007 26.135", "As 4.018 2.060 27.495", "As 0.010 5.995 27.602", "As 4.021 5.912 27.496", "As 0.013 1.979 27.602", "Al 0.011 -0.020 29.054", "Al 4.019 3.985 28.992", "Sc 4.018 -0.021 29.030", "Ga 0.011 3.988 29.025", "As 1.931 -0.022 30.557", "As 6.015 3.992 30.448", "As 6.105 -0.015 30.557", "As 2.022 3.985 30.448", "Al 1.992 2.004 31.913", "Al 6.044 5.973 31.912", "Ga 1.991 5.961 31.923", "Ga 6.047 2.017 31.924", "As 4.014 1.995 33.314", "As 0.004 5.965 33.359", "As 4.022 5.985 33.314", "As 0.017 2.014 33.361", "Al 0.010 -0.018 34.741", "Al 4.017 3.990 34.744", "Ga 4.017 -0.017 34.731", "Ga 0.010 3.991 34.796", "As 2.014 -0.014 36.157", "As 6.006 3.992 36.182", "As 6.020 -0.019 36.157", "As 2.028 3.989 36.182", "Al 2.017 1.981 37.586", "Al 6.016 6.000 37.586", "Ga 2.018 6.001 37.587", "Ga 6.016 1.981 37.586", "As 4.014 1.985 39.007", "As 0.007 6.000 38.998", "As 4.019 5.998 39.008", "As 0.011 1.983 38.999", "Al 0.009 -0.016 40.419", "Al 4.016 3.991 40.418", "Ga 4.016 -0.016 40.427", "Ga 0.009 3.991 40.414", "As 2.008 -0.014 41.839", "As 6.019 3.994 41.834", "As 6.024 -0.018 41.839", "As 2.014 3.989 41.834", "Al 2.012 1.989 43.253", "Al 6.021 5.994 43.253", "Ga 2.011 5.994 43.253", "Ga 6.021 1.989 43.253", "As 4.014 1.991 44.669", "As 0.006 5.997 44.671", "As 4.018 5.992 44.669", "As 0.011 1.986 44.671", "Al 0.009 -0.016 46.087", "Al 4.016 3.991 46.087", "Ga 4.016 -0.016 46.085", "Ga 0.009 3.991 46.088", "As 2.011 -0.014 47.503", "As 6.018 3.993 47.504", "As 6.022 -0.019 47.503", "As 2.015 3.989 47.504", "Al 2.013 1.987 48.920", "Al 6.020 5.995 48.920", "Ga 2.013 5.995 48.920", "Ga 6.020 1.987 48.920", "As 4.015 1.989 50.337", "As 0.007 5.997 50.337", "As 4.019 5.991 50.337", "As 0.012 1.983 50.337", "Al 0.010 -0.017 51.755", "Al 4.017 3.990 51.755", "Ga 4.017 -0.017 51.753", "Ga 0.010 3.990 51.752", "As 2.013 -0.016 53.171", "As 6.020 3.992 53.171", "As 6.022 -0.020 53.171", "As 2.014 3.987 53.171", "Al 2.014 1.986 54.587", "Al 6.021 5.993 54.587", "Ga 2.014 5.993 54.588", "Ga 6.021 1.986 54.588", "As 4.017 1.986 56.002", "As 0.010 5.994 56.002", "As 4.018 5.990 56.002", "As 0.011 1.983 56.002"]}, "run_times": ["r²SCAN relaxation in our DFT code, 21 runs (160 atoms): 239 to 635 s each on 16 vCPUs (AMD EPYC, Intel Xeon).", "search of the dopant's sites with the learned potential PET-MAD (160 atoms): 157 s on 16 vCPUs (Intel Xeon).", "r²SCAN single point in our DFT code, 12 runs (2 to 160 atoms): 5 to 137 s each on 16 vCPUs (AMD EPYC).", "r²SCAN single point in our DFT code, 9 runs (160 atoms): 234 to 408 s each on 32 vCPUs (AMD EPYC).", "HSE06 single point in our DFT code, 10 runs (160 atoms): 128 to 202 s each on 32 vCPUs (AMD EPYC).", "r²SCAN relaxation in our DFT code, 4 runs (320 atoms): 195 to 458 s each on 32 vCPUs (AMD EPYC).", "r²SCAN single point in our DFT code, 4 runs (320 atoms): 318 to 393 s each on 60 vCPUs (AMD EPYC, Intel Xeon).", "r²SCAN band edges of a bulk crystal in our DFT code, 4 runs (2 to 8 atoms): 2 to 16 s each on 16 vCPUs (AMD EPYC).", "HSE06 band edges of a bulk crystal in our DFT code, 2 runs (2 to 8 atoms): 8 to 33 s each on 16 vCPUs (AMD EPYC)."]}